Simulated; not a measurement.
{"formula": "Sc6BiSb2Te3", "space_group": "C2/m", "property": "Mössbauer parameters", "of": {"nucleus": "121Sb"}, "method": {"name": "r²SCAN+rVV10", "program": "dft", "known_error": "In our tests its isomer shifts missed 16 measured ones by 0.5 mm/s on average, and its quadrupole couplings missed 83 measured ones of various elements, three of them Sb's, by 10% in the median."}, "notes": ["The parameters are for atoms at rest. Velocities are for the γ ray of 37.13 keV. The coupling is eQVzz, for the ground level's tabulated quadrupole moment Q of −543 mb (Stone, IAEA, INDC(NDS)-0833, 2021).", "The isomer shift is against InSb, from the density at the nucleus by a straight line that is fitted to the measured shifts of 16 sites. In our tests that line put InSb itself at +0.47 mm/s, and not at zero. How well it ranks similar crystals hasn't been tested.", "Spin–orbit coupling is left out, which can move the gradients at and beside Bi, Sb and Te. In our tests it moved some heavy elements' by next to nothing, and Bi's in Bi₂Se₃ by over half."], "caution": "Some of these results are doubtful; see the notes after them.", "structure": {"cell": {"a": 18.155, "b": 4.157, "c": 8.327, "beta": 103.29}, "sites": [["Sc", "4i", 0.1676, 0, 0.094], ["Sc", "4i", 0.1699, 0, 0.577], ["Sc", "4i", 0.496, 0, 0.7483], ["Bi", "2a", 0, 0, 0], ["Sb", "4i", 0.333, 0, 0.666], ["Te", "2c", 0, 0, 0.5], ["Te", "4i", 0.3348, 0, 0.1663]], "relaxed_in": "r²SCAN+rVV10", "starting_structure": "a calculated one from the Alexandria database"}, "values": {"sites": {"Sb": {"isomer_shift_mm_per_s": 1.6, "quadrupole_coupling_mm_per_s": -0.21, "Vzz_1e21_V_per_m2": 0.48, "asymmetry": 0.46, "Vzz_axis": "at 65° to its shortest bond (to Sc)"}}}, "ground_state": {"method": "r²SCAN+rVV10", "program": "dft", "energy_above_hull_meV_per_atom": 36, "magnetic_order": "none"}, "notes_on_the_results": {"notes": ["At Sb, a coarser mesh of k-points changes the quadrupole coupling by 0.02 mm/s.", "By Löwdin's projections, Sb's valence shell holds 1.58 s and 4.12 p electrons, of which the p orbital along the axis of Vzz holds 1.39 electrons, and the two across it 1.37 each on average. These counts move charge from anions to cations, so they compare only between sites with like neighbours, and to about 0.03 electron. In our tests an imbalance of under 0.2 electron followed the gradient poorly. In a few test crystals an s electron was worth about −19 mm/s of shift, and a p electron +1."]}, "run_times": {"this_property": ["r²SCAN+rVV10 single point with electric field gradients, 2 runs (12 atoms): 21 s (288 k-points) and 25 s (600 k-points) on 16 vCPUs (AMD EPYC).", "r²SCAN+rVV10 single point (12 atoms, 288 k-points): 24 s on 16 vCPUs (AMD EPYC).", "Together these used 19 vCPU-minutes."]}}